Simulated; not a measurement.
{"formula": "Ti4Sn2N", "space_group": "I4/mmm", "property": "Mössbauer parameters", "of": {"nucleus": "119Sn"}, "method": {"name": "r²SCAN", "program": "dft", "known_error": "In our tests its isomer shifts missed 27 measured ones by 0.12 mm/s on average, and its splittings were typically a quarter off, and too large for tin(II)."}, "notes": ["The parameters are for atoms at rest. Velocities are for the γ ray of 23.87 keV. The splitting has the sign of eQVzz, for the excited level's tabulated quadrupole moment Q of −132 mb (Stone, IAEA, INDC(NDS)-0833, 2021).", "The isomer shift is against CaSnO₃ or SnO₂, from the density at the nucleus by a straight line that is fitted to the measured shifts of 27 sites. How well it ranks similar crystals hasn't been tested.", "Spin–orbit coupling is left out, which can move the gradients at and beside Sn. In our tests it moved some heavy elements' by next to nothing, and Bi's in Bi₂Se₃ by over half."], "values": {"sites": {"Sn": {"isomer_shift_mm_per_s": 1.75, "quadrupole_splitting_mm_per_s": 0.15, "Vzz_1e21_V_per_m2": -1.85, "asymmetry": 0, "Vzz_axis": "along c (towards a neighbouring Ti)"}}}, "structure": {"cell": {"a": 4.09, "c": 14.216}, "sites": [["Ti", "4c", 0, 0.5, 0], ["Ti", "4e", 0, 0, 0.1481], ["Sn", "4e", 0, 0, 0.349], ["N", "2a", 0, 0, 0]], "relaxed_in": "r²SCAN", "starting_structure": "a calculated one from the Alexandria database"}, "ground_state": {"method": "r²SCAN", "program": "dft", "energy_above_hull_meV_per_atom": 58, "magnetic_order": "none"}, "notes_on_the_results": {"notes": ["By Löwdin's projections, Sn's valence shell holds 1.44 s and 3.26 p electrons, of which the p orbital along the axis of Vzz holds 1.12 electrons, and the two across it 1.07 each on average. These counts move charge from anions to cations, so they compare only between sites with like neighbours, and to about 0.03 electron. In our tests an imbalance of under 0.2 electron followed the gradient poorly. In a few test crystals an s electron was worth about +3.6 mm/s of shift, and a p electron −0.4."]}, "run_times": {"this_property": ["r²SCAN single point with electric field gradients (7 atoms, 3,200 k-points): 11 s on 16 vCPUs (AMD EPYC).", "r²SCAN single point with electric field gradients (7 atoms, 1,728 k-points): 15 s on 4 vCPUs (AMD EPYC).", "r²SCAN single point (7 atoms, 800 k-points): 16 s on 4 vCPUs (AMD EPYC).", "Together these used 5.0 vCPU-minutes."]}}